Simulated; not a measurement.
{"formula": "Zr2Pd2Ag", "space_group": "P4/mbm", "property": "plasma frequency and Fermi velocity", "method": {"name": "r²SCAN", "program": "The DFT code and BoltzTraP2 26.3.1", "known_error": "In our tests on 28 metals, its plasma frequencies missed the measured ones by 13% in the median and were mostly too high, most of all in the magnets Fe and FeSn, at 1.7 and 2.6 times the measured."}, "notes": ["BoltzTraP2 interpolated the bands from 285 irreducible k-points. The sums over the Fermi surface are at 300 K, without spin–orbit coupling. The plasma frequency is Drude's, unscreened. All electrons are taken to have one mean free path λ, which isn't calculated. Correlations that make electrons heavier are left out."], "structure": {"cell": {"a": 7.501, "c": 3.337}, "sites": [["Zr", "4g", 0.1712, 0.6712, 0], ["Pd", "4h", 0.3703, 0.8703, 0.5], ["Ag", "2b", 0, 0, 0.5]], "relaxed_in": "r²SCAN", "starting_structure": "a calculated one from the Alexandria database"}, "values": {"plasma_frequency_eV": 3.61, "rms_fermi_velocity_1e5_m_per_s": 3.5, "resistivity_times_mean_free_path_1e-16_ohm_m2": 14.0, "lowest_plasma_frequency_eV": 3.43, "highest_plasma_frequency_eV": 3.95, "resistivity_times_mean_free_path_along_best_axis_1e-16_ohm_m2": 14.0, "resistivity_times_mean_free_path_along_worst_axis_1e-16_ohm_m2": 14.2}, "ground_state": {"method": "r²SCAN", "program": "dft", "energy_above_hull_meV_per_atom": 40, "magnetic_order": "none"}, "notes_on_the_results": {"notes": ["The plasma frequency is 3.43 eV in the ab plane and 3.95 along c, with a root mean square of 3.61. On their own k-mesh, these sums have 0.77 states per eV and atom at the Fermi level.", "The resistivity times λ is 14.0 × 10⁻¹⁶ Ω m² in the ab plane and 14.2 along c, with a harmonic mean of 14.0."]}, "run_times": {"this_property": ["r²SCAN single point with band energies (10 atoms, 224 k-points, bands at 54 k-points): 21 s on 4 vCPUs (AMD EPYC).", "r²SCAN single point with band energies, 4 runs (10 atoms, 224 k-points): from 11 s (bands at 120 k-points) to 17 s (bands at 320 k-points) on 16 vCPUs (AMD EPYC), summing to 54 s.", "BoltzTraP2, band interpolation and Boltzmann transport, 3 runs (10 atoms, 10 bands): from 4 s (54 irreducible k-points) to 5 s (285 irreducible k-points) on 4 vCPUs (Intel Xeon), summing to 13 s.", "Together these used 17 vCPU-minutes."]}}